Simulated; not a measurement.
{"material": "amorphous Si₇₁Al₂₃B₆ oxide", "nominal_atomic_percent": {"Al": 8.06, "B": 2.1, "O": 64.97, "Si": 24.87}, "how_its_cells_were_made": "The learned potential PET-MAD-S 1.6 cooled 6 melts of about 100 atoms (starting temperature 4200 to 4500 K) at 120 K/ps, with its pressure corrected to DFT's, to 45% of their starting temperature, and then to 300 K in a few ps. VASP, in r²SCAN+rVV10 without spin, then relaxed each glass's atoms and volume at 0 K. Springs kept the hot anions from pairing. So fast a quench leaves more disorder than a real glass has, and the composition may really crystallise or unmix.", "cell": "Number 3 of 6. One cell's values scatter about the glass's.", "atoms_in_the_cell": {"Al": 8, "B": 2, "O": 65, "Si": 25}, "structure": {"method": "A learned potential's quench, last relaxed in r²SCAN+rVV10 by our DFT code.", "cubic_cell_side_angstrom": 11.416, "positions_angstrom": {"Al": [[0.24, 9.8, 2.65], [3.93, 0.43, 10.19], [8.02, 0.66, 7.31], [3.54, 4.1, 3.37], [3.7, 0.7, 7.38], [5.45, 2.6, 8.1], [2.69, 5.14, 0.96], [6.77, 8.34, 4.14]], "B": [[10.96, 10.58, 0.03], [1.9, 3.99, 9.83]], "O": [[3.16, 6.35, 11.24], [6.77, 8.37, 5.86], [5.98, 0.77, 4.49], [6.64, 9.88, 3.4], [8.65, 8.17, 3.71], [3.99, 8.65, 10.37], [9.02, 3.24, 9.59], [7.09, 1.88, 8.34], [2.85, 1.22, 11.33], [5.96, 7.03, 3.37], [4.69, 3.01, 3.95], [8.23, 8.22, 8.08], [0.6, 5.91, 5.92], [2.98, 3.4, 1.79], [6.87, 3.09, 5.37], [3.29, 10.76, 9.0], [10.12, 9.48, 11.18], [8.95, 2.96, 3.57], [2.45, 4.49, 4.63], [9.42, 6.56, 6.48], [11.22, 7.09, 11.03], [0.84, 4.82, 9.98], [3.74, 8.23, 2.41], [10.36, 10.27, 3.7], [2.83, 3.84, 10.89], [11.03, 0.19, 10.54], [11.12, 10.53, 8.11], [0.26, 10.61, 1.15], [9.09, 0.71, 8.88], [7.47, 1.59, 11.04], [5.43, 4.14, 8.76], [8.78, 1.48, 6.01], [9.47, 5.71, 3.17], [2.09, 3.29, 8.7], [2.13, 1.26, 7.04], [3.88, 5.6, 2.37], [11.39, 1.78, 8.42], [3.64, 8.77, 4.91], [9.44, 5.91, 9.03], [11.4, 4.19, 3.99], [7.2, 10.6, 7.4], [5.34, 6.6, 9.64], [0.72, 3.39, 6.41], [5.39, 11.4, 10.99], [9.26, 4.18, 5.55], [8.89, 7.33, 1.05], [1.71, 9.63, 6.59], [5.41, 7.16, 0.78], [5.09, 2.48, 0.42], [7.37, 5.06, 10.36], [9.99, 4.84, 11.35], [1.58, 8.9, 9.15], [10.82, 8.1, 2.11], [6.31, 0.66, 1.93], [4.37, 1.51, 8.86], [4.86, 2.05, 6.52], [4.2, 10.76, 3.1], [3.76, 8.54, 7.66], [10.88, 8.01, 4.89], [7.16, 5.84, 7.84], [4.12, 10.82, 6.36], [11.29, 7.96, 7.49], [9.04, 9.64, 5.95], [0.96, 5.27, 1.17], [1.78, 9.72, 3.31]], "Si": [[10.26, 8.04, 0.46], [3.34, 9.43, 6.35], [6.29, 5.41, 9.15], [9.42, 7.2, 2.6], [0.08, 5.49, 11.27], [6.07, 1.14, 0.42], [8.57, 6.64, 7.85], [8.14, 1.91, 9.63], [10.77, 0.42, 8.98], [8.95, 4.79, 10.11], [5.54, 2.23, 5.02], [3.45, 2.59, 0.44], [1.23, 2.43, 7.6], [7.71, 9.19, 6.86], [3.2, 9.14, 9.07], [8.44, 2.8, 5.17], [9.8, 4.32, 3.99], [10.94, 7.05, 6.21], [0.72, 9.28, 7.83], [9.76, 9.15, 4.62], [4.47, 7.17, 10.87], [3.32, 9.41, 3.43], [0.99, 4.48, 5.25], [4.79, 7.01, 2.28], [5.77, 11.2, 3.22]]}}, "density": {"method": "The volume that VASP's r²SCAN+rVV10 gave after the learned potential's quench.", "known_error": "It was 4% from the measured density (root mean square) in 45 oxide glasses and dense films.", "g_per_cm3": 2.21}, "thermal_conductivity": {"method": "Calculated by the harmonic theory of Allen and Feldman, in r²SCAN+rVV10 without spin, by our plane-wave PAW DFT code. That relaxed the cell's atoms again at its volume, to 0.003 eV/Å, and found its force constants by perturbation theory, at 500 eV and Γ. They were interpolated to 4×4×4 wavevectors, with the long-ranged forces of the Born charges. A mode's diffusivity sums its couplings to the others by the heat flux, and we gave that sum's delta function a Gaussian's standard deviation of 1.5 meV, which is four spacings of the lower half of the modes. The modes have Bose–Einstein statistics, and the structure is frozen at every temperature. Anharmonicity, the long free paths of sound waves, any electrons' heat and a film's interfaces are left out.", "known_error": "It usually reads low, and it failed its check on films. For about 55 bulk oxide glasses at room temperature, it gave a median 0.8 of the measured value, and 0.65 to 1.1 for eight in ten. About a quarter of those were measured as diffusivities, which we multiplied by our own heat capacities. For 19 oxide and nitride films the median was 0.8 too, but that range was 0.5 to 1.6, and it predicted the changes between one laboratory's films no better than assuming none. In–Zn and In–Ga–Zn oxides read 0.45 to 0.75, and no oxide of Hf or Zr could be checked. Other temperatures are nearly unchecked, and the cold values can be much lower still, as Si₃N₄'s was at 100 K.", "at_300_k_w_per_m_k": 0.83, "along_x_y_and_z_at_300_k_w_per_m_k": [0.738, 0.89, 0.862], "by_temperature_w_per_m_k": {"100 K": 0.399, "150 K": 0.563, "200 K": 0.679, "250 K": 0.765, "300 K": 0.83, "400 K": 0.92, "500 K": 0.977, "600 K": 1.01}}, "dielectric_response": {"method": "Perturbation theory in r²SCAN+rVV10 by our DFT code, on a shifted 2×2×2 mesh, with the ions' part from the harmonic modes at Γ. One soft mode can dominate that part in a cell.", "known_error": "These weren't themselves checked against measurements. In 356 oxide cells both constants were a median 2% above those of a method in VASP, whose static constant erred by about 25% against measured oxides. That one was 1.6 to 1.8 times too high for five of nine films with much La or Zr, and only 0.4 to 0.6 of the four highest measured constants, those of Nb₂O₅, SrTa₂O₆, LaLuO₃ and a bismuth borate.", "electronic_dielectric_constant": 2.16, "static_dielectric_constant": 3.97, "mean_born_charges_e": {"Al": 2.63, "B": 2.21, "O": -1.58, "Si": 3.1}}, "run_times": ["r²SCAN+rVV10 relaxation, perturbation theory with a field and Allen–Feldman sums in our DFT code (100 atoms): 407 s on 16 vCPUs (AMD EPYC)."]}